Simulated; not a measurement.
{"formula": "Rb2Pd3S4", "space_group": "Fmmm", "property": "lattice thermal conductivity", "of": {"temperature_K": 600}, "method": {"name": "the phonons' Boltzmann equation with three-phonon, four-phonon and isotope scattering, and wave-like tunnelling between branches, on forces from r²SCAN", "program": "The DFT code, phono3py 4.13 and FourPhonon 1.3, with our own scripts for the force constants", "known_error": "In our test of r²SCAN near 300 K on 7 crystals with such strongly damped phonons, it was typically a factor of 1.4 from the measured value, and mostly too low."}, "notes": ["The crystal is taken as perfectly ordered, and any mixing of its elements on one kind of site, as in a solid solution, would usually lower the conductivity, and greatly if their masses differ widely.", "The conductivity is a mean over directions, for the perfect lattice as it is at 0 K, whether or not that survives to this temperature.", "The force constants were fitted to the forces in 132 randomly displaced supercells, with Born charges found by perturbation theory with r²SCAN.", "The strongest bonds set the cubic forces' share, which says little of a loosely held atom.", "The carriers' medians are weighted by the heat that each mode carries, and that of the free path needn't be the product of the other two. These medians follow whichever modes still carry the heat, so more scattering can raise them.", "The carriers' speed along a direction is only its part that way, and the figures that name no direction are of the mean.", "Branches are counted from the lowest at each wavevector.", "The phonons' mesh has 1,100 wavevectors, and a listed mode's share of the heat is that of all its equivalent wavevectors together. The modes nearest Γ also stand for the longer waves that the mesh misses, so their shares, and those of the lowest frequencies, depend on the mesh. The four-phonon rates are sampled at random, so the lifetime and share of a mode that is scattered mostly that way can be far off.", "Tunnelling between branches is in the conductivity, and is left out of the shares of the heat and of the medians.", "An element's sites are numbered in the order in which the structure lists them.", "Wavevectors q are in the reciprocal axes of the conventional cell.", "The remaining notes are on the crystal's structure and ground state.", "The gap in r²SCAN is typically 20 to 30% too narrow, by our tests."], "caution": "Some of these results are doubtful; see the notes after them.", "structure": {"cell": {"a": 6.27, "b": 10.602, "c": 13.542}, "sites": [["Rb", "8i", 0, 0, 0.3412], ["Pd", "4a", 0, 0, 0], ["Pd", "8e", 0.25, 0.25, 0], ["S", "16m", 0, 0.168, 0.1135]], "relaxed_in": "r²SCAN", "starting_structure": "a calculated one from the Materials Project"}, "values": {"conductivity_W_per_m_K": 1.0, "conductivity_by_axis_W_per_m_K": {"a": 1.5, "b": 1.4, "c": 0.24}, "isotopically_pure_conductivity_W_per_m_K": 1.0, "conductivity_in_100_nm_grains_W_per_m_K": 0.96, "conductivity_by_axis_within_one_100_nm_grain_W_per_m_K": {"a": 1.4, "b": 1.3, "c": 0.21}, "frequency_below_which_heat_is_carried_in_100_nm_grains_cm-1": {"50%": 92, "90%": 159}, "percent_of_heat_by_the_lowest_three_branches_in_100_nm_grains": 37, "lattice_thermal_diffusivity_mm2_per_s": 0.63, "isochoric_heat_capacity_MJ_per_m3_K": 1.62, "heat_carriers": {"median_free_path_nm": 3.8, "median_speed_km_per_s": 1.7, "median_lifetime_ps": 2.3, "percent_of_heat_capacity_that_carries_half_the_heat": 6.8}, "heat_carriers_along_the_best_direction": {"median_speed_km_per_s": 1.5, "median_lifetime_ps": 2.2, "percent_of_heat_capacity_that_carries_half_the_heat": 4.3}, "heat_carriers_along_the_worst_direction": {"median_speed_km_per_s": 1.0, "median_lifetime_ps": 5.4, "percent_of_heat_capacity_that_carries_half_the_heat": 0.23}, "frequency_below_which_heat_is_carried_cm-1": {"50%": 89, "90%": 159}, "percent_of_heat_by_frequency_cm-1": {"0 to 20": 9, "20 to 40": 21, "40 to 60": 10, "60 to 80": 3, "80 to 100": 16, "100 to 120": 13, "120 to 140": 14, "140 to 160": 4, "160 to 180": 5, "over 180": 4}, "percent_of_heat_by_branch": {"1": 11, "2": 14, "3": 15, "4": 0, "5": 1, "6": 1, "7 to 27": 59}, "modes_that_carry_the_most_heat": [{"branch": 3, "at": "q = (0, 1/5, 0)", "equivalent_wavevectors": 2, "frequency_cm-1": 23, "speed_km_per_s": 3.6, "lifetime_ps": 15, "percent_of_heat": 1.6}, {"branch": 3, "at": "q = (1/11, 1/5, 1/5)", "equivalent_wavevectors": 8, "frequency_cm-1": 29, "speed_km_per_s": 3.2, "lifetime_ps": 6.6, "percent_of_heat": 1.5}, {"branch": 3, "at": "q = (1/11, 1/5, 0)", "equivalent_wavevectors": 4, "frequency_cm-1": 28, "speed_km_per_s": 3.4, "lifetime_ps": 9.5, "percent_of_heat": 1.4}, {"branch": 3, "at": "q = (0, 1/5, 1/5)", "equivalent_wavevectors": 4, "frequency_cm-1": 25, "speed_km_per_s": 3.3, "lifetime_ps": 7.0, "percent_of_heat": 1.0}, {"branch": 3, "at": "q = (1/11, 0, 1/5)", "equivalent_wavevectors": 4, "frequency_cm-1": 19, "speed_km_per_s": 3.1, "lifetime_ps": 9.2, "percent_of_heat": 1.0}, {"branch": 3, "at": "q = (0, 0, 1/5)", "equivalent_wavevectors": 2, "frequency_cm-1": 12, "speed_km_per_s": 2.4, "lifetime_ps": 25, "percent_of_heat": 0.9}, {"branch": 3, "at": "q = (1/11, 0, 0)", "equivalent_wavevectors": 2, "frequency_cm-1": 17, "speed_km_per_s": 3.5, "lifetime_ps": 10, "percent_of_heat": 0.8}, {"branch": 3, "at": "q = (2/11, 1/5, 1/5)", "equivalent_wavevectors": 8, "frequency_cm-1": 40, "speed_km_per_s": 2.9, "lifetime_ps": 4.1, "percent_of_heat": 0.6}], "heat_capacity_weighted_anharmonic_linewidth_percent_of_frequency": 4.9, "that_linewidth_without_four_phonon_scattering_percent": 2.1, "cubic_forces_at_classical_thermal_displacements_percent_of_harmonic": 30, "four_phonon_percent_of_heat_carrying_phonons_scattering": 27, "tunnelling_percent_of_conductivity": 11}, "ground_state": {"method": "r²SCAN", "program": "dft", "energy_above_hull_meV_per_atom": 0, "magnetic_order": "none"}, "notes_on_the_results": {"notes": ["The conductivity would be 45% higher without four-phonon scattering, and 1% lower in the relaxation-time approximation.", "Our own correction for the longest sound waves, which phono3py's mesh samples poorly, gives 4% of the conductivity.", "The grains' walls are taken to scatter every phonon. The conductivity in grains includes 0.12 W/(m K) of tunnelling, which was calculated again with the walls' scattering added to the modes' widths. The values by axis within one grain include tunnelling.", "Tunnelling isn't calculated again for the mean values without four-phonon scattering and with one isotope of each element, but is held at 0.12 W/(m K).", "By the fitted force constants, the lowest optical mode at Γ is 53 cm⁻¹, moving the atoms mostly along b, with 100% of its kinetic energy on Rb; and the lowest mode of the waves that double the cell, at the zone-boundary point q = (0, 0, 1), is 20 cm⁻¹, moving the atoms mostly along b, with 50% of its kinetic energy on Pd (33% on Pd2 and 17% on Pd1), 30% on Rb and 19% on S. Under 40 cm⁻¹ the fit can be off by tens of cm⁻¹, and can hide a weak instability. A mode can be low because its atoms are heavy, so these shares needn't show which atom is held most loosely.", "At 600 K its phonons are strongly damped. Heat then also shifts their frequencies, which is left out, and can change the value by a third or more.", "A separate calculation of its harmonic spectrum, by frozen waves, found no imaginary mode at its own wavevectors."]}, "run_times": {"this_property": ["Drawing of randomly displaced supercells: 1 s on 4 vCPUs (AMD EPYC).", "r²SCAN single point, 74 runs: from 9 s (45 atoms, 6 k-points) to 18 s (45 atoms, 12 k-points) on 16 vCPUs (AMD EPYC), summing to 15 min.", "r²SCAN single point, 62 runs: from 12 s (27 atoms, 2×2×2 k-mesh) to 38 s (36 atoms, 2×2×2 k-mesh) on 4 vCPUs (AMD EPYC), summing to 25 min.", "r²SCAN DFPT permittivity and Born charges with their ground state (9 atoms, 5×5×5 k-mesh, further k-points of its own for the field's response): 17 s on 16 vCPUs (AMD EPYC).", "phono3py and FourPhonon, phonon Boltzmann transport with three-phonon scattering and randomly sampled four-phonon processes, after a fit of force constants to given forces (9 atoms, 1,100 three-phonon q-points): 4.4 min on 16 vCPUs (AMD EPYC).", "Together these used 7.0 vCPU-hours."]}}